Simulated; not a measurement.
{"formula": "MgTaF6", "space_group": "P-1", "property": "effective masses", "method": {"name": "r²SCAN without spin–orbit coupling or phonons, as the bare bands' conductivity masses, averaged over each edge's carriers at 300 K", "program": "The DFT code and BoltzTraP2 26.3.1"}, "notes": ["A carrier's mass is the harmonic mean over directions.", "The distance to the next band is the least at one k-point, among the states within 0.1 eV of the edge.", "A density-of-states mass is that of one band with both spins which would hold as many carriers.", "Spin–orbit coupling on its heavy atoms can change the masses markedly.", "The moments are held in their order, which a real crystal may have lost at 300 K. Another order, even of nearly the same energy, can halve or double a heavy mass.", "Values are capped at 50 mₑ. A heavier mass is only rough, and the interpolation's noise can make it far too light.", "Coordinates of k are in the reciprocal axes of the conventional cell.", "The remaining notes are on the crystal's structure and ground state.", "The magnetic orders were compared without spin–orbit coupling, which is strong on Ta, and can change which is lowest.", "r²SCAN can choose the wrong magnetic order, or give one to a crystal that really has none."], "caution": "Some of these results are doubtful; see the notes after them.", "structure": {"cell": {"a": 5.106, "b": 5.22, "c": 5.328, "alpha": 65.07, "beta": 66.1, "gamma": 64.24}, "sites": [["Mg", "1a", 0, 0, 0], ["Ta", "1h", 0.5, 0.5, 0.5], ["F", "2i", 0.1674, 0.3322, 0.7555], ["F", "2i", 0.257, 0.8575, 0.2579], ["F", "2i", 0.3267, 0.7474, 0.7621]], "relaxed_in": "r²SCAN", "starting_structure": "a calculated one from the Alexandria database"}, "values": {"electron_mass_mₑ": 33, "electron_masses_by_direction_mₑ": {"at 26° from [10−1]": 18, "at 7° from [1−10]": 41, "at 8° from [111]": "over 50"}, "electron_density_of_states_mass_mₑ": 21, "effective_density_of_conduction_states_at_300_K_per_cm3": 2.4e+21, "conduction_bottom_at": "Γ", "distance_to_the_next_conduction_band_of_its_spin_eV": 0.0, "distance_to_the_conduction_bottom_of_the_other_spin_eV": 0.37, "hole_mass_mₑ": 20, "hole_masses_by_direction_mₑ": {"at 15° from [10−1]": 9.4, "at 18° from [1−10]": 27, "at 9° from [111]": "over 50"}, "hole_density_of_states_mass_mₑ": 10, "effective_density_of_valence_states_at_300_K_per_cm3": 8.3e+20, "valence_top_at": "zone-boundary point k = (0, 0, 0.5)", "distance_to_the_next_valence_band_of_its_spin_eV": "over 3", "distance_to_the_valence_top_of_the_other_spin_eV": "over 3"}, "ground_state": {"method": "r²SCAN", "program": "dft", "energy_above_hull_meV_per_atom": 72, "magnetic_order": "ferromagnetic", "kind_of_order_is_decided_in_this_method": false}, "notes_on_the_results": {"notes": ["Electrons, whose edge lies at Γ: 18.5 mₑ at 26° from [10−1], 41.1 at 7° from [1−10] and 74 at 8° from [111], with a harmonic mean of 32.7. Their density-of-states mass, that of one band with both spins which would hold as many carriers as all their valleys do, is 20.9 mₑ. At the edge's own wavevector, the next band of its spin lies 0.05 eV higher. Among the states within 0.1 eV of the edge, that vertical distance falls to zero. The other spin's edge lies about 0.37 eV higher.", "Holes, whose edge lies at the zone-boundary point k = (0, 0, 0.5): 9.40 mₑ at 15° from [10−1], 27.3 at 18° from [1−10] and 110 at 9° from [111], with a harmonic mean of 19.7. Their density-of-states mass, that of one band with both spins which would hold as many carriers as all their valleys do, is 10.3 mₑ. At the edge's own wavevector, the next band of its spin lies 6.39 eV lower. Among the states within 0.1 eV of the edge, that vertical distance falls to about 6.14 eV. The other spin's edge lies about 6.15 eV lower.", "The gap of these bands, 1.01 eV, is well under HSE06's, 2.32, so their edges may be other states than the real ones, or have other shapes.", "The remaining notes are on the crystal's structure and ground state.", "The magnetic order is undecided, since the lowest states are too close to rank with confidence.", "The gap depends on the order: in r²SCAN and on the same k-points, another state, with opposed spins and no net moment, has a gap that is 0.09 eV wider.", "Without a U, the gap in r²SCAN of a compound with moments on an open d shell can be several times too narrow."], "on_the_method": {"known_error": "We have no test on magnets or on bands as narrow as its electrons' and holes', whose masses depend strongly on the functional, and whose real carriers often hop as small polarons."}}, "run_times": {"this_property": ["r²SCAN single point with band energies, 4 runs (8 atoms, 384 k-points, spin-polarised): from 10 s to 20 s (both of those: bands at 320 k-points) on 16 vCPUs (AMD EPYC), summing to 60 s.", "BoltzTraP2, band interpolation and Boltzmann transport (8 atoms, 5 bands, 387 irreducible k-points): 8 s on 4 vCPUs (AMD EPYC).", "Together these used 17 vCPU-minutes."]}}